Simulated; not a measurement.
{"formula": "BaRhCuSb2", "space_group": "P4/nmm", "property": "relaxed structure and formation energy", "method": {"name": "r²SCAN", "program": "dft", "known_error": "On compounds other than oxides and halides in our tests, it missed measured formation enthalpies by 0.06 eV per atom and volumes by 1.6% on average. Its competing phases and elements may have used any of our builds. Put on one zero, their energies agreed within 0.13 meV per atom in nine of ten, but about one magnetic run in fifty ended in another state."}, "notes": ["A learned potential took the relaxation's first steps, and DFT finished it. No distortion of lower symmetry was looked for, except any that an order of spins or orbitals brings, so the crystal may be unstable against one.", "The values with spin–orbit coupling rest on a further run, with no atom moved. All the others leave it out.", "The hull is built from a list of measured and predicted phases of these elements, in the same method. Most of those were relaxed by a learned potential and then loosely by DFT, which in a few left the potential's cell as it was.", "In our tests the cohesive energies of 22 transition metals missed by 0.4 eV per atom on average, and a compound carries its elements' errors in proportion.", "The states at the Fermi level are averaged over about 0.1 eV.", "A label such as Sb1 counts that element's sites, in the structure's order.", "The formation energy is relative to bcc Ba, fcc Rh, fcc Cu and rhombohedral Sb.", "Our list of phases has no other structure of this formula, so none was compared."], "values": {"formation_energy_eV_per_atom": -0.69, "energy_above_hull_meV_per_atom": 24, "cohesive_energy_eV_per_atom": 3.98, "band_gap_eV": 0.0, "states_at_fermi_level_per_eV_per_atom": 0.45, "unenhanced_sommerfeld_coefficient_mJ_per_K2_per_mol_of_atoms": 1.05, "density_g_per_cm3": 7.73, "volume_Å3_per_atom": 23.5, "magnetic_order": "none", "formation_energy_with_spin_orbit_eV_per_atom": -0.687, "band_gap_with_spin_orbit_eV": 0.0, "states_at_fermi_level_with_spin_orbit_per_eV_per_atom": 0.44, "dimensions_of_bonding": 3, "is_polar": false, "nearest_neighbours_Å": {"Rh–Sb": 2.65, "Cu–Sb": 2.73, "Ba–Cu": 3.48}, "neighbours": {"Ba": "4 Cu at 3.48 Å, 8 Sb (4 at 3.52 and 4 at 3.62 Å) and 4 Rh at 3.66 Å [1 more Sb at 3.96 Å]", "Rh": "5 Sb (4 at 2.65 and 1 at 2.70 Å) and 4 Ba at 3.66 Å", "Cu": "4 Sb at 2.73 Å, 4 Cu at 3.32 Å and 4 Ba at 3.48 Å", "Sb1": "4 Rh at 2.65 Å, 4 Sb at 3.32 Å and 4 Ba at 3.62 Å", "Sb2": "1 Rh at 2.70 Å, 4 Cu at 2.73 Å and 4 Ba at 3.52 Å [1 more Ba at 3.96 Å]"}, "lowest_mixture_of_other_formulas": [{"formula": "BaCuSb", "space_group": "P6_3/mmc", "share_of_atoms": 0.6, "formation_energy_eV_per_atom": -0.841, "structure_is_from": "the Materials Project"}, {"formula": "RhSb", "space_group": "Pnma", "share_of_atoms": 0.4, "formation_energy_eV_per_atom": -0.524, "structure_is_from": "the Materials Project"}], "energy_above_that_mixture_meV_per_atom": 24}, "structure": {"origin_choice": 2, "cell": {"a": 4.7, "c": 10.638}, "sites": [["Ba", "2c", 0.25, 0.25, 0.2414], ["Rh", "2c", 0.25, 0.25, 0.6151], ["Cu", "2a", 0.75, 0.25, 0], ["Sb", "2b", 0.75, 0.25, 0.5], ["Sb", "2c", 0.25, 0.25, 0.8689]], "relaxed_in": "r²SCAN", "before_relaxation": {"source": "a calculated one from the Open Quantum Materials Database", "space_group": "P4/nmm", "origin_choice": 2, "cell": {"a": 4.711, "c": 10.785}, "sites": [["Ba", "2c", 0.25, 0.25, 0.244], ["Rh", "2c", 0.25, 0.25, 0.6184], ["Cu", "2a", 0.75, 0.25, 0], ["Sb", "2b", 0.75, 0.25, 0.5], ["Sb", "2c", 0.25, 0.25, 0.8684]]}}, "notes_on_the_results": {"notes": ["No lower state came from starting with parallel or opposed spins."]}, "run_times": {"relaxation_and_ground_state": ["The learned potential PET-MAD, first guess at the structure, which DFT may not use (10 atoms): 14 s on 4 vCPUs (AMD EPYC).", "r²SCAN single point, 9 runs: from 10 s (10 atoms, 128 k-points, light settings) to 35 s (20 atoms, 64 k-points, spin-polarised, light settings) on 4 vCPUs (AMD EPYC), summing to 2.8 min.", "r²SCAN single point, 2 runs (20 atoms, 64 k-points, spin-polarised, light settings): 17 to 26 s each on 16 vCPUs (AMD EPYC).", "r²SCAN relaxation (10 atoms, 192 k-points, 5 steps): 11 s on 16 vCPUs (AMD EPYC).", "r²SCAN single point with band energies (10 atoms, 196 k-points, bands at 121 k-points): 14 s on 16 vCPUs (AMD EPYC).", "r²SCAN single point with density of states (10 atoms, 72 k-points, 576-point k-mesh for the density of states): 23 s on 4 vCPUs (AMD EPYC).", "r²SCAN+SOC single point with density of states (10 atoms, 72 k-points, 576-point k-mesh for the density of states): 21 s on 16 vCPUs (AMD EPYC).", "Together these used 37 vCPU-minutes."]}}